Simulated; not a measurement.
{"formula": "Co2TiGe", "space_group": "P6_3/mmc", "property": "plasma frequency and Fermi velocity", "method": {"name": "r²SCAN", "program": "The DFT code and BoltzTraP2 26.3.1", "known_error": "In our tests on 28 metals, its plasma frequencies missed the measured ones by 13% in the median and were mostly too high, most of all in the magnets Fe and FeSn, at 1.7 and 2.6 times the measured."}, "notes": ["BoltzTraP2 interpolated the bands from 440 irreducible k-points. The sums over the Fermi surface are at 300 K, without spin–orbit coupling, averaged over magnetic domains. The plasma frequency is Drude's, unscreened. All electrons are taken to have one mean free path λ, which isn't calculated. Correlations that make electrons heavier are left out.", "These are the figures of the magnetic order that is given, and can change much with that order.", "The remaining notes are on the crystal's structure and ground state.", "r²SCAN puts the magnetic metals Cr, Fe and Co too low in energy beside many of their compounds, so one that has been made can seem unstable, most of all where that element is among its competing phases.", "r²SCAN can give a metal moments that are too large, or that the real one lacks, and can choose the wrong order."], "caution": "The crystal's structure or ground state is in some doubt; see the notes after the results.", "structure": {"cell": {"a": 3.964, "c": 7.661}, "sites": [["Co", "4f", "1/3", "2/3", 0.5971], ["Ti", "2c", "1/3", "2/3", 0.25], ["Ge", "2a", 0, 0, 0]], "relaxed_in": "r²SCAN", "starting_structure": "a calculated one from the Open Quantum Materials Database"}, "values": {"plasma_frequency_eV": 2.08, "rms_fermi_velocity_1e5_m_per_s": 2.46, "resistivity_times_mean_free_path_1e-16_ohm_m2": 30.2, "lowest_plasma_frequency_eV": 1.83, "highest_plasma_frequency_eV": 2.19, "resistivity_times_mean_free_path_along_best_axis_1e-16_ohm_m2": 29.3, "resistivity_times_mean_free_path_along_worst_axis_1e-16_ohm_m2": 32.1}, "ground_state": {"method": "r²SCAN", "program": "dft", "energy_above_hull_meV_per_atom": 159, "magnetic_order": "antiferromagnetic"}, "notes_on_the_results": {"notes": ["The plasma frequency is 2.19 eV in the ab plane and 1.83 along c, with a root mean square of 2.08. On their own k-mesh, these sums have 0.36 states per eV and atom at the Fermi level.", "The resistivity times λ is 29.3 × 10⁻¹⁶ Ω m² in the ab plane and 32.1 along c, with a harmonic mean of 30.2.", "The remaining notes are on the crystal's structure and ground state.", "The crystal lies 159 meV per atom above another structure of this formula, one from the Materials Project in space group Fm-3m.", "In its magnetic order, a distortion strains the crystal by up to 0.6% and shifts atoms by up to 0.02 Å, which is averaged out in the structure that is given."]}, "run_times": {"this_property": ["r²SCAN single point with band energies, 6 runs (16 atoms, 450 k-points, spin-polarised): from 31 s (bands at 180 k-points) to 2.9 min (bands at 320 k-points) on 16 vCPUs, summing to 8.8 min.", "BoltzTraP2, band interpolation and Boltzmann transport, 3 runs (16 atoms): from 4 s (18 bands, 75 irreducible k-points) to 5 s (20 bands, 440 irreducible k-points) on 4 vCPUs (AMD EPYC), summing to 13 s.", "Together these used 2.4 vCPU-hours."]}}